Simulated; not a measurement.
{"formula": "AlCl3", "space_group": "C2/m", "property": "electric field gradients and quadrupole couplings", "method": {"name": "r²SCAN+rVV10", "program": "dft", "known_error": "In our tests on 74 crystals, 83 quadrupole couplings of various elements lay typically 10% from the measured ones, and within 25% four times in five, though small ones can be far off."}, "notes": ["The gradients are for atoms at rest. Vzz is the tensor's principal value of largest size. A coupling is the size of eQVzz/h, for the isotope's tabulated quadrupole moment Q (Stone, IAEA, INDC(NDS)-0833, 2021). A site's number counts its element's sites in the structure's order.", "The remaining notes are on the crystal's structure and ground state.", "The gap of a halide in r²SCAN+rVV10 is typically 25 to 35% too narrow, by our tests."], "values": {"sites": {"Al": {"Vzz_1e21_V_per_m2": 0.061, "asymmetry": 0.02, "isotope": "27Al", "quadrupole_coupling_size_MHz": 0.216, "highest_NQR_line_MHz": 0.065}, "Cl1": {"Vzz_1e21_V_per_m2": -11.7, "asymmetry": 0.58, "Vzz_axis": "at 90° to its shortest bond (to Al)", "isotope": "35Cl", "quadrupole_coupling_size_MHz": 23.0, "highest_NQR_line_MHz": 12.1}, "Cl2": {"Vzz_1e21_V_per_m2": -11.6, "asymmetry": 0.6, "Vzz_axis": "at 90° to its shortest bond (to Al)", "isotope": "35Cl", "quadrupole_coupling_size_MHz": 22.9, "highest_NQR_line_MHz": 12.1}}}, "structure": {"cell": {"a": 5.924, "b": 10.254, "c": 6.12, "beta": 108.36}, "sites": [["Al", "4g", 0, 0.1665, 0], ["Cl", "4i", 0.2165, 0, 0.2294], ["Cl", "8j", 0.2478, 0.1783, 0.7727]], "relaxed_in": "r²SCAN+rVV10", "starting_structure": "a measured one from the Crystallography Open Database"}, "ground_state": {"method": "r²SCAN+rVV10", "program": "dft", "energy_above_hull_meV_per_atom": 0, "magnetic_order": "none"}, "notes_on_the_results": {"notes": ["By Löwdin's projections, Cl1's p orbital along the axis of Vzz holds 1.93 electrons, and the two across it 1.73 each on average; Cl2's p orbital along the axis of Vzz holds 1.93 electrons, and the two across it 1.73 each on average. These counts move charge from anions to cations, so they compare only between sites with like neighbours, and to about 0.03 electron. In our tests an imbalance of under 0.2 electron followed the gradient poorly."]}, "run_times": {"this_property": ["r²SCAN+rVV10 single point with electric field gradients (8 atoms, 240 k-points): 10 s on 4 vCPUs (AMD EPYC).", "r²SCAN+rVV10 single point (8 atoms, 240 k-points): 13 s on 4 vCPUs (AMD EPYC).", "Together these used 92 vCPU-seconds."]}}